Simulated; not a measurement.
{"formula": "Na5Al3F14", "space_group": "P4/mnc", "property": "elastic stiffness", "method": {"name": "r²SCAN, from the stresses under small strains with the atoms relaxed, at 0 K", "program": "dft", "known_error": "In our tests of r²SCAN on semiconductors and insulators without moments, the bulk modulus was typically 6% from the measured one (167 crystals), and the shear modulus 4%, mostly too high (57)."}, "notes": ["The remaining notes are on the crystal's structure and ground state.", "The gap of a halide in r²SCAN is typically 25 to 35% too narrow, by our tests."], "caution": "Some of these results are doubtful; see the notes after them.", "structure": {"cell": {"a": 6.952, "c": 10.375}, "sites": [["Na", "2a", 0, 0, 0], ["Na", "8g", 0.2199, 0.7199, 0.25], ["Al", "2b", 0, 0, 0.5], ["Al", "4c", 0, 0.5, 0], ["F", "4e", 0, 0, 0.3272], ["F", "8h", 0.2522, 0.5735, 0], ["F", "16i", 0.0413, 0.3197, 0.1207]], "relaxed_in": "r²SCAN", "starting_structure": "a measured one from the Crystallography Open Database"}, "values": {"bulk_modulus_GPa": null, "shear_modulus_GPa": null, "young_modulus_GPa": null, "poisson_ratio": null, "elastically_stable": null, "elastic_constants_GPa": null, "density_g_per_cm3": 3.06}, "measured": ["The measured hardness is 1.58 GPa, a Vickers hardness, by indentation, on a pure natural sample (Pauly, Bulletin of the Geological Society of Denmark, 1985).", "A hardness depends on the load, and on the sample's defects and grain size.", "Measured: density 3 g/cm³ (chiolite, measured specific gravity).", "Measured: density 2.998 g/cm³ (chiolite, X-ray density)."], "ground_state": {"method": "r²SCAN", "program": "dft", "energy_above_hull_meV_per_atom": 0, "magnetic_order": "none"}, "notes_on_the_results": {"notes": ["A strain of about 1% moves atoms by up to 0.29 Å, too far for the stresses to be taken as linear in it, so there are no reliable elastic constants. The crystal is very soft along that motion, or unstable. Atoms of the site F2, counting that element's sites in the structure's order, move furthest, one of them roughly along c, under the strain ε₂ = +1%, ε₅ = −1.5% (x along a and y in the plane of a and b).", "A linear fit to the stresses all the same gives, in GPa, C₁₁ = 117, C₁₂ = 1.8, C₁₃ = 36.0, C₃₃ = 87.9, C₄₄ = 19.2, C₆₆ = 34.3 (atoms relaxed under strains of about 1%, x along a and y in the plane of a and b). Hill's mean of those gives a bulk modulus of 52.2 GPa and a shear modulus of 28.7 GPa. These numbers may be far off, and don't count as results."]}, "run_times": {"this_property": ["r²SCAN relaxation in a fixed cell for the elastic constants, 4 runs (44 atoms, 36 k-points): from 20 s (4 steps) to 53 s (8 steps) on 16 vCPUs (AMD EPYC), summing to 2.4 min."]}}